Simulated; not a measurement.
{"formula": "LiCaWF8", "space_group": "I-4", "property": "relaxed structure and formation energy", "method": {"name": "r²SCAN+U (U = 3 eV on W)", "program": "dft", "known_error": "On oxides and halides with a U in our tests, it missed measured formation enthalpies by 0.03 eV per atom and volumes by 1% on average. Its competing phases and elements may have used any of our builds. Put on one zero, their energies agreed within 0.13 meV per atom in nine of ten, but about one magnetic run in fifty ended in another state."}, "notes": ["A learned potential took the relaxation's first steps, and DFT finished it. No distortion of lower symmetry was looked for, except any that an order of spins or orbitals brings, so the crystal may be unstable against one.", "The values with spin–orbit coupling rest on a further run, with no atom moved and the spins started along c. All the others leave it out.", "The hull is built from a list of measured and predicted phases of these elements, in the same method. Most of those were relaxed by a learned potential and then loosely by DFT, which in a few left the potential's cell as it was.", "The energies of the metals with a U, and of O₂, F₂ and Cl₂, each have a shift that is fitted to measured formation enthalpies.", "In our tests on fluorides of Cr and Co, the method favoured the metal's higher valence by about 0.2 eV per metal atom, which bears on the energy above the hull.", "A label such as F1 counts that element's sites, in the structure's order.", "The formation energy is relative to bcc Li, fcc Ca, W's fitted energy and F₂'s fitted energy.", "Our list of phases has no other structure of this formula, so none was compared.", "The formation energy isn't corrected for spin–orbit coupling.", "The gap in r²SCAN+U may be too narrow, but a U on Mo or W can also open a gap in a crystal that is really a metal.", "The magnetic orders were compared without spin–orbit coupling, which is strong on W, and can change which is lowest.", "r²SCAN+U can choose the wrong magnetic order, or give one to a crystal that really has none.", "A U can give moments to a compound with one d electron that really has none, as it does the metal SrVO₃, and VO₂, whose ions really pair."], "caution": "Some of these results are doubtful; see the notes after them.", "structure": {"cell": {"a": 5.066, "c": 10.379}, "sites": [["Li", "2a", 0, 0, 0], ["Ca", "2c", 0, 0.5, 0.25], ["W", "2b", 0, 0, 0.5], ["F", "8g", 0.1403, 0.193, 0.6496], ["F", "8g", 0.1877, 0.7137, 0.069]], "relaxed_in": "r²SCAN+U (U = 3 eV on W)", "before_relaxation": {"source": "a calculated one, made by putting other elements into a structure from the Materials Project or the Crystallography Open Database and relaxing it with the learned potential PET-OMat", "space_group": "I-4", "cell": {"a": 5.152, "c": 10.639}, "sites": [["Li", "2a", 0, 0, 0], ["Ca", "2c", 0, 0.5, 0.25], ["W", "2b", 0, 0, 0.5], ["F", "8g", 0.1473, 0.1937, 0.6499], ["F", "8g", 0.1906, 0.7153, 0.0682]]}}, "values": {"formation_energy_eV_per_atom": -3.272, "energy_above_hull_meV_per_atom": 14, "band_gap_eV": 3.39, "gap_is_direct": true, "least_direct_gap_eV": 3.39, "density_g_per_cm3": 4.77, "volume_Å3_per_atom": 12.11, "magnetic_order": "ferromagnetic", "kind_of_order_is_decided_in_this_method": false, "net_moment_μB_per_formula_unit": 1.0, "band_gap_with_spin_orbit_eV": 3.31, "dimensions_of_bonding": 3, "is_polar": false, "nearest_neighbours_Å": {"Li–F": 1.88, "W–F": 1.97, "Ca–F": 2.32}, "neighbours": {"Li": "4 F at 1.88 Å [LiF₄, with angles of 98 and 135°]", "Ca": "8 F (4 at 2.32 and 4 at 2.37 Å) [distorted CaF₈ triangular dodecahedron]", "W": "8 F (4 at 1.97 and 4 at 2.05 Å) [WF₈ triangular dodecahedron]", "F1": "1 W at 1.97 Å and 1 Ca at 2.32 Å", "F2": "1 Li at 1.88 Å, 1 W at 2.05 Å and 1 Ca at 2.37 Å"}, "shortest_distances_of_other_pairs_Å": {"Li–W": 3.58, "Li–Ca": 3.63, "Ca–W": 3.63}, "lowest_mixture_of_other_formulas": [{"formula": "LiWF6", "space_group": "P-1", "share_of_atoms": 0.727, "formation_energy_eV_per_atom": -2.921, "structure_is_from": "OQMD"}, {"formula": "CaF2", "space_group": "Fm-3m", "share_of_atoms": 0.273, "formation_energy_eV_per_atom": -4.259, "structure_is_from": "the Materials Project"}], "energy_above_that_mixture_meV_per_atom": 14}, "notes_on_the_results": {"notes": ["The lowest orders that were compared lie within 1 meV per magnetic atom of each other, so in this method the crystal would order only below about 10 K, if at all, unless other pairs of spins couple more strongly.", "Through its 4 F, Li shares corners with 4 Ca and 4 W. Through its 8 F, Ca shares edges with 4 W, and corners with 4 Li. Through its 8 F, W shares edges with 4 Ca, and corners with 4 Li.", "The magnetic order is undecided, since the lowest states are too close to rank with confidence.", "Occupations of the d shells' natural orbitals, out of 1 for each spin, with U = 3 eV on W: W, majority 0.98, 0.29 × 2, 0.27 × 2 and minority 0.27 × 3, 0.25, 0.15.", "The electrons with a U may settle in several states, and this is the lowest that a search found in this cell.", "The band gap is direct, at the zone-boundary point k = (0.5, 0.5, 0). Both edges of the gap belong to the majority spin. Here k is in the reciprocal axes of the conventional cell."]}, "run_times": {"relaxation_and_ground_state": ["r²SCAN+U single point, 9 runs: from 9 s (11 atoms, 75 k-points, light settings) to 31 s (11 atoms, 288 k-points, spin-polarised) on 4 vCPUs (Intel Xeon), summing to 2.2 min.", "r²SCAN+U single point, 3 runs (22 atoms, spin-polarised): from 12 s (64 k-points, light settings) to 16 s (144 k-points) on 16 vCPUs (Intel Xeon), summing to 43 s.", "r²SCAN+U search for the lowest filling of the orbitals, 2 runs (11 atoms, 16 k-points, spin-polarised, light settings): 8 to 19 s each on 4 vCPUs (Intel Xeon).", "r²SCAN+U relaxation (11 atoms, 75 k-points, spin-polarised, 5 steps): 26 s on 4 vCPUs (Intel Xeon).", "r²SCAN+U single point with band energies (11 atoms, 288 k-points, bands at 81 k-points, spin-polarised): 10 s on 16 vCPUs (Intel Xeon).", "r²SCAN+U single point with band energies, 2 runs (11 atoms, spin-polarised): 16 s (4×4×4 k-mesh, bands at 13 k-points) and 40 s (288 k-points, bands at 5 k-points) on 4 vCPUs (Intel Xeon).", "r²SCAN+U+SOC single point with band energies (11 atoms, 4×4×4 k-mesh, bands at 13 k-points): 13 s on 16 vCPUs (Intel Xeon).", "Together these used 34 vCPU-minutes."]}}